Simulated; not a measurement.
{"formula": "K2UZrS6", "space_group": "P2_1/c", "property": "relaxed structure and formation energy", "method": {"name": "r²SCAN+rVV10", "program": "dft", "known_error": "On compounds of Pa to Cm in our tests, with or without rVV10, it missed over 50 measured formation enthalpies by 0.07 to 0.08 eV per atom and 147 volumes by 2.2% on average. Its competing phases and elements may have used any of our builds. Put on one zero, their energies agreed within 0.13 meV per atom in nine of ten, but about one magnetic run in fifty ended in another state."}, "notes": ["A learned potential took the relaxation's first steps, and DFT finished it. No distortion of lower symmetry was looked for, except any that an order of spins or orbitals brings, so the crystal may be unstable against one.", "The values with spin–orbit coupling rest on a further run, with no atom moved. All the others leave it out. With Pa to Cm we haven't tested the coupling's effect on the formation energy against measurement, and it can differ much between functionals and between programs.", "The hull is built from a list of measured and predicted phases of these elements, in the same method. Most of those were relaxed by a learned potential and then loosely by DFT, which in a few left the potential's cell as it was.", "In our tests the cohesive energies of 22 transition metals missed by 0.4 eV per atom on average, and a compound carries its elements' errors in proportion.", "In our tests the cohesive energies of Th to Cm missed by up to 1 eV per atom.", "A label such as S1 counts that element's sites, in the structure's order.", "The formation energy is relative to bcc K, α-U, ω-Zr (lower in r²SCAN+rVV10 than its usual form) and orthorhombic S₈.", "Our list of phases has no other structure of this formula, so none was compared.", "Uranium has no stable isotope, so this crystal is radioactive.", "With spin–orbit coupling a gap in r²SCAN+rVV10 is usually too narrow, so it needn't be nearer the real one than the gap without."], "caution": "Some of these results are doubtful; see the notes after them.", "values": {"formation_energy_eV_per_atom": -1.548, "energy_above_hull_meV_per_atom": 75, "cohesive_energy_eV_per_atom": 4.78, "band_gap_eV": 0.69, "gap_is_direct": false, "least_direct_gap_eV": 0.77, "density_g_per_cm3": 3.96, "volume_Å3_per_atom": 25.17, "magnetic_order": "none", "formation_energy_with_spin_orbit_eV_per_atom": -1.564, "band_gap_with_spin_orbit_eV": 0.48, "least_direct_gap_with_spin_orbit_eV": 0.59, "dimensions_of_bonding": 3, "is_polar": false, "nearest_neighbours_Å": {"U–S": 2.54, "Zr–S": 2.54, "K–S": 3.19}, "neighbours": {"K": "10 S at 3.19 to 3.88 Å [2 more S at 4.12 to 4.13 Å]", "U": "6 S at 2.54 Å [US₆ octahedron]", "Zr": "6 S (4 at 2.54 and 2 at 2.55 Å) [ZrS₆ octahedron]", "S1": "1 U at 2.54 Å, 1 Zr at 2.54 Å and 4 K (2 at 3.20 to 3.32 and 2 at 3.82 to 3.88 Å)", "S2": "1 U at 2.54 Å, 1 Zr at 2.54 Å and 3 K (1 at 3.20, 1 at 3.45 and 1 at 3.48 Å)", "S3": "1 U at 2.54 Å, 1 Zr at 2.55 Å and 3 K (1 at 3.19, 1 at 3.45 and 1 at 3.48 Å)"}, "lowest_mixture_of_other_formulas": [{"formula": "K2US3", "space_group": "C2/m", "share_of_atoms": 0.6, "formation_energy_eV_per_atom": -1.746, "structure_is_by_analogy": true}, {"formula": "ZrS3", "space_group": "P2_1/m", "share_of_atoms": 0.4, "formation_energy_eV_per_atom": -1.439, "structure_is_from": "the Materials Project"}], "energy_above_that_mixture_meV_per_atom": 75}, "structure": {"cell": {"a": 7.064, "b": 7.092, "c": 12.278, "beta": 125.07}, "sites": [["K", "4e", 0.2564, 0.0311, 0.7504], ["U", "2a", 0, 0, 0], ["Zr", "2d", 0.5, 0, 0.5], ["S", "4e", 0.1955, 0.0043, 0.2497], ["S", "4e", 0.2419, 0.7155, 0.0273], ["S", "4e", 0.3124, 0.215, 0.0278]], "relaxed_in": "r²SCAN+rVV10", "before_relaxation": {"source": "a calculated one from the Alexandria database", "space_group": "P2_1/c", "cell": {"a": 7.17, "b": 7.176, "c": 12.428, "beta": 125.21}, "sites": [["K", "4e", 0.2537, 0.0194, 0.7503], ["U", "2a", 0, 0, 0], ["Zr", "2d", 0.5, 0, 0.5], ["S", "4e", 0.2058, 0.0031, 0.2494], ["S", "4e", 0.2461, 0.7253, 0.022], ["S", "4e", 0.297, 0.2242, 0.0224]]}}, "notes_on_the_results": {"notes": ["With a gap as narrow as this crystal's, r²SCAN+rVV10 can put the wrong valley lowest, as it does in Ge.", "Through its 6 S, U shares corners with 6 Zr. Through its 6 S, Zr shares corners with 6 U. That count leaves out K.", "No moments survive from a start with parallel spins.", "The band gap is indirect, from Γ to the zone-boundary point k = (0.5, 0, 0). The least direct gap lies at Γ. Here k is in the reciprocal axes of the conventional cell.", "Spin–orbit coupling changes the gap by at most a third, and on average narrows the direct gaps by under a third of the least one, so the bands are taken not to be inverted by it.", "At its size, the gap in r²SCAN+rVV10 is typically 20 to 40% too narrow, by our tests, and can be under half the real one."]}, "run_times": {"relaxation_and_ground_state": ["The learned potential PET-OMat, first guess at the structure, which DFT may not use (20 atoms): 10 s on 4 vCPUs (AMD EPYC).", "r²SCAN+rVV10 single point, 3 runs (20 atoms): from 15 s (72 k-points) to 20 s (96 k-points) on 16 vCPUs (Intel Xeon), summing to 52 s.", "r²SCAN+rVV10 single point (20 atoms, 24 k-points): 19 s on 4 vCPUs (Intel Xeon).", "r²SCAN+rVV10 relaxation (20 atoms, 36 k-points, 8 steps): 1.9 min on 16 vCPUs (Intel Xeon).", "r²SCAN+rVV10 single point with band energies, 2 runs (20 atoms, 54 k-points): 32 s (bands at 97 k-points) and 35 s (bands at 57 k-points) on 16 vCPUs (Intel Xeon).", "r²SCAN+rVV10+SOC single point with band energies, 2 runs (20 atoms, 24 k-points): 40 s (with a search for the band edges over many further k-points) and 43 s (bands at 12 k-points) on 16 vCPUs (Intel Xeon).", "Together these used 86 vCPU-minutes."]}}